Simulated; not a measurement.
{"formula": "La3Pd7Au2", "space_group": "R-3m", "property": "relaxed structure and formation energy", "method": {"name": "r²SCAN", "program": "dft", "known_error": "On alloys and other crystals with few anions or none in our tests, it missed measured formation enthalpies by 0.05 eV per atom and volumes by 1.5% on average. Its competing phases and elements may have used any of our builds. Put on one zero, their energies agreed within 0.13 meV per atom in nine of ten, but about one magnetic run in fifty ended in another state."}, "notes": ["A learned potential took the relaxation's first steps, and DFT finished it. No distortion of lower symmetry was looked for, except any that an order of spins or orbitals brings, so the crystal may be unstable against one.", "The values with spin–orbit coupling rest on a further run, with no atom moved. All the others leave it out.", "The hull is built from a list of measured and predicted phases of these elements, in the same method. Most of those were relaxed by a learned potential and then loosely by DFT, which in a few left the potential's cell as it was.", "In our tests the cohesive energies of 22 transition metals missed by 0.4 eV per atom on average, and a compound carries its elements' errors in proportion.", "The states at the Fermi level are averaged over about 0.1 eV.", "A label such as La1 counts that element's sites, in the structure's order.", "The formation energy is relative to double hcp La, fcc Pd (ferromagnetic in r²SCAN, unlike the real metal; the moments lower that metal by about 10 meV per Pd atom) and fcc Au.", "Our list of phases has no other structure of this formula, so none was compared."], "values": {"formation_energy_eV_per_atom": -0.771, "energy_above_hull_meV_per_atom": 47, "cohesive_energy_eV_per_atom": 4.72, "band_gap_eV": 0.0, "states_at_fermi_level_per_eV_per_atom": 0.49, "unenhanced_sommerfeld_coefficient_mJ_per_K2_per_mol_of_atoms": 1.16, "density_g_per_cm3": 10.92, "volume_Å3_per_atom": 19.7, "magnetic_order": "none", "formation_energy_with_spin_orbit_eV_per_atom": -0.773, "band_gap_with_spin_orbit_eV": 0.0, "states_at_fermi_level_with_spin_orbit_per_eV_per_atom": 0.5, "dimensions_of_bonding": 3, "is_polar": false, "nearest_neighbours_Å": {"Pd–Pd": 2.73, "Pd–Au": 2.79, "La–Pd": 3.11, "La–Au": 3.18}, "neighbours": {"La1": "6 Au at 3.18 Å, 12 Pd at 3.58 Å and 2 La at 3.74 Å", "La2": "12 Pd (6 at 3.11, 3 at 3.27 and 3 at 3.37 Å) and 4 La (3 at 3.53 and 1 at 3.74 Å)", "Pd1": "6 Pd at 2.73 Å and 6 La at 3.27 Å [icosahedron]", "Pd2": "5 Pd (3 at 2.73 and 2 at 2.77 Å), 2 Au at 2.79 and 2.80 Å and 5 La (2 at 3.11, 1 at 3.37 and 2 at 3.58 Å) [icosahedron]", "Au": "6 Pd (3 at 2.79 and 3 at 2.80 Å), 3 La at 3.18 Å and 3 Au at 3.18 Å"}, "lowest_mixture_of_other_formulas": [{"formula": "LaPd3", "space_group": "Pm-3m", "share_of_atoms": 0.667, "formation_energy_eV_per_atom": -0.82, "structure_is_from": "the Materials Project"}, {"formula": "LaPdAu2", "space_group": "Cmcm", "share_of_atoms": 0.333, "formation_energy_eV_per_atom": -0.814, "structure_is_from": "Alexandria"}], "energy_above_that_mixture_meV_per_atom": 47}, "structure": {"cell": {"a": 5.502, "c": 27.059}, "sites": [["La", "3a", 0, 0, 0], ["La", "6c", 0, 0, 0.1382], ["Pd", "3b", 0, 0, 0.5], ["Pd", "18h", 0.1653, 0.8347, 0.2484], ["Au", "6c", 0, 0, 0.3334]], "relaxed_in": "r²SCAN", "before_relaxation": {"source": "a calculated one from the Alexandria database", "space_group": "R-3m", "cell": {"a": 5.544, "c": 27.219}, "sites": [["La", "3a", 0, 0, 0], ["La", "6c", 0, 0, 0.1384], ["Pd", "3b", 0, 0, 0.5], ["Pd", "18h", 0.1651, 0.8349, 0.2482], ["Au", "6c", 0, 0, 0.3336]]}}, "notes_on_the_results": {"notes": ["No lower state came from starting with parallel or opposed spins."]}, "run_times": {"relaxation_and_ground_state": ["The learned potential PET-MAD, first guess at the structure, which DFT may not use (12 atoms): 14 s on 4 vCPUs (AMD EPYC).", "r²SCAN single point, 9 runs (12 atoms): from 28 s (200 k-points, light settings) to 83 s (196 k-points, spin-polarised, light settings) on 4 vCPUs (Intel Xeon), summing to 7.3 min.", "r²SCAN single point, 3 runs (24 atoms, spin-polarised, light settings): from 25 s (98 k-points) to 64 s (100 k-points) on 16 vCPUs (Intel Xeon), summing to 1.9 min.", "r²SCAN relaxation (12 atoms, 196 k-points, 4 steps): 8 s on 16 vCPUs (Intel Xeon).", "r²SCAN single point with band energies (12 atoms, 196 k-points, bands at 98 k-points): 32 s on 16 vCPUs (AMD EPYC).", "r²SCAN single point with density of states (12 atoms, 108 k-points, 864-point k-mesh for the density of states): 17 s on 16 vCPUs (Intel Xeon).", "r²SCAN+SOC single point with density of states (12 atoms, 108 k-points, 864-point k-mesh for the density of states): 45 s on 16 vCPUs (Intel Xeon).", "Together these used 88 vCPU-minutes."]}}